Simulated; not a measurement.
{"formula": "Mg3SeS2", "space_group": "Immm", "property": "point defect", "of": {"defect": "S vacancy"}, "method": {"name": "DD-RSH-CAM supercell at one k-point, with the atoms held where r²SCAN left them after a search in PBEsol, and corrected for its size", "program": "VASP 6.6.1, with our DFT code for the band gap and the permittivities, and pydefect 0.10.1 for the correction", "known_error": "Seven anion vacancies' levels were 0.2 eV from measured ones on average."}, "notes": ["Charges from +2 to 0 were calculated, in a supercell of 54 atoms whose images lie 11.2 Å apart. There, at one mean-value k-point, away from Γ, VASP relaxed seven defect structures with PBEsol, and then, with r²SCAN, the best at each charge that the defect held. A relaxation stops, often at its first step in the second functional, once it is predicted to gain under 4 meV more in the first or 8 meV in the second, and that gain is counted. One that runs out of steps may have up to 50 meV left. The size correction (after Kumagai and Oba) uses a static permittivity of 15.5 to 17.0 by axis.", "The remaining notes are on the crystal's structure and ground state.", "The gap in r²SCAN is typically 20 to 30% too narrow, by our tests."], "caution": "Some of these results are doubtful; see the notes after them.", "values": {"host_band_gap_eV": 3.77, "stable_charges": [2, 1, 0], "further_charges_may_be_stable": true, "transition_levels": [{"charges": "+2/+1", "above_valence_band_eV": 2.29, "below_conduction_band_eV": 1.48}, {"charges": "+1/0", "above_valence_band_eV": 2.65, "below_conduction_band_eV": 1.12}]}, "structure": {"cell": {"a": 3.74, "b": 5.302, "c": 11.236}, "sites": [["Mg", "2a", 0, 0, 0], ["Mg", "4i", 0, 0, 0.3254], ["Se", "2d", 0.5, 0, 0.5], ["S", "4j", 0.5, 0, 0.1665]], "relaxed_in": "r²SCAN", "starting_structure": "a calculated one from the Alexandria database"}, "ground_state": {"method": "r²SCAN", "program": "our DFT code", "energy_above_hull_meV_per_atom": 15, "magnetic_order": "none"}, "notes_on_the_results": {"notes": ["VASP then ran DD-RSH-CAM on three of the defect's structures and on the perfect cell, with the atoms held. Those are the states that were stable in r²SCAN or might become so, and the hybrid hasn't tested any other charge. The valence-band top is the perfect cell's highest level, moved by r²SCAN's step from its k-point to the true top, and the gap of 3.8 eV is DD-RSH-CAM's by our DFT code. DD-RSH-CAM's share of exact exchange falls from 100% at short range to 19% at long range, which is the inverse of the crystal's electronic permittivity, and is half way between at 0.4 Å.", "As the Fermi level rises through the gap, the defect's charge goes from +2 to +1, then 0. (+2/+1) lies 2.29 eV above the valence-band top and 1.48 eV below the conduction-band bottom. (+1/0) lies 2.65 eV above the valence-band top and 1.12 eV below the conduction-band bottom. No negative state was found to be stable in the gap.", "Counting from the valence-band top, the study from r²SCAN's energies, in HSE06's gap of 3.2 eV, has (+2/+1) at 1.89 eV; (+1/0) at 2.33 eV. That puts (+2/+1) 1.34 eV and (+1/0) 0.90 eV below HSE06's conduction-band bottom.", "At a charge of +2, its 6 nearest Mg (at first 2.59 to 2.65 Å away) move about 0.3 Å outwards. At a charge of +1, with one unpaired electron, its 6 nearest Mg (at first 2.59 to 2.65 Å away) move about 0.15 Å outwards. At a charge of 0, its 6 nearest Mg (at first 2.59 to 2.65 Å away) move about 0.05 Å inwards.", "No run was made at a negative charge, since the search stops where PBEsol shows no level of the defect's own for more electrons, so such a state isn't ruled out."]}, "run_times": {"this_property": ["Our DFT code, r²SCAN DFPT permittivity and Born charges with their ground state (6 atoms, 135 k-points, further k-points of its own for the field's response): 29 s on 4 vCPUs (AMD EPYC).", "Our DFT code, RPA@r²SCAN dielectric matrix at one q-point with its ground state (6 atoms, 9 k-points, 1,000 empty bands, 150 eV screening cutoff): 12 s on 16 vCPUs (AMD EPYC).", "Our DFT code, DD-RSH-CAM single point (6 atoms, 72 k-points): 19 s on 16 vCPUs (AMD EPYC).", "Our DFT code, DD-RSH-CAM's screened stand-in single point with band energies (6 atoms, 72 k-points, bands at 1 k-point): 22 s on 16 vCPUs (AMD EPYC).", "Our DFT code, r²SCAN single point (6 atoms, 72 k-points): 7 s on 4 vCPUs (AMD EPYC).", "Our DFT code, HSE06 single point with band energies (6 atoms, 72 k-points, bands at 1 k-point): 22 s on 16 vCPUs (AMD EPYC).", "Our DFT code, r²SCAN single point with band energies (6 atoms, 243 k-points, bands at 4 k-points): 10 s on 4 vCPUs (AMD EPYC).", "Our DFT code, r²SCAN DFPT Γ-point phonons, permittivity and Born charges with their ground state (6 atoms, 135 k-points, further k-points of its own for the field's response): 13 s on 16 vCPUs (AMD EPYC).", "pydefect, finite-size charge corrections, 8 runs: 2 to 3 s each on 4 vCPUs, summing to 22 s.", "Its runs, timed or not, include those on the perfect crystal, and the semilocal search for the defect's structures."]}}